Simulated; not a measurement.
{"title": "Selective deposition: MoO₂Cl₂ [dichlorodioxomolybdenum] on a layer of the inhibitor SiMe₂(NMe₂)₂ [bis(dimethylamino)dimethylsilane] on bare TiN(100)", "layer": {"each_molecule_binds_by": "SiMe₂(NMe₂)₂ → SiC₄H₁₂N* + C₂H₆N*", "molecules_in_the_full_cell": 2, "molecules_per_nm2": 1.1, "note": "The layer is taken as given here, whether or not it would form and last at a process's temperature."}, "notation": "A star marks what is bound to the surface, and an inhibitor's group is written as its formula in square brackets.", "series": [{"series": "Selective deposition: MoO₂Cl₂ [dichlorodioxomolybdenum] on a layer of SiMe₂(NMe₂)₂ [bis(dimethylamino)dimethylsilane] on each surface", "what_changes": "the surface"}, {"series": "Selective deposition: each precursor on a layer of SiMe₂(NMe₂)₂ [bis(dimethylamino)dimethylsilane] on bare TiN(100)", "what_changes": "the precursor"}, {"series": "Selective deposition: MoO₂Cl₂ [dichlorodioxomolybdenum] on a layer of each inhibitor on bare TiN(100)", "what_changes": "the inhibitor"}], "method": {"slab": "The slab was cut from the bulk crystal, with 4 atomic layers. The lowest 2 are held at the bulk's places. Its pattern was then repeated in a wider cell. Learned potentials proposed the layer's packing. For this record DFT relaxed all but the 80 held atoms of the slab's 214 (Ti₈₀Si₂C₁₂H₃₆N₈₄), in a periodic cell of 13.36 by 13.36 Å at 90° (1.78 nm²) that is 25 Å high. Those atoms and that height are the full layer's.", "dft": "Plane-wave PAW DFT, with a cutoff of 540 eV (around which the plane waves fade out), a 2×2 mesh of k-points shifted from Γ by 0.5 and 0.5 of a step, Gaussian smearing of 0.2 eV and a dipole correction. Each gas is one molecule in a box, at the same cutoff. Structures were converged on r²SCAN+rVV10's own forces, to 0.05 eV/Å, or at worst 0.1, unless a doubt says otherwise, by our optimiser, in which a learned potential only chooses the next point. Each energy is then a single point with a search for lower electronic states, magnetic ones included. The values in optB88-vdW and rev-vdW-DF2 are such single points on r²SCAN+rVV10's structures, and not those methods' own minima or saddles.", "search": "The structures were proposed by the potential PET-MAD (PET-MAD-S 1.6, learned from r²SCAN without spin), with D3(BJ) added. For binding, the whole precursor was dropped on the layer from up to 28 starts, and the lowest were briefly annealed with the layer. A reaction's own start counts as bound too, unless the potential's way in to it has a hump that would hinder it. A lower start behind such a hump is noted, or listed as a reaction if it binds by over 1.8 eV. Each search's energies count from the lowest, in DFT, of a few forms of the layer alone, among them any lower one that it had itself made. These reactions were searched, unless a note says otherwise: the sort that is fastest on the clean face and up to two others, at the roomiest places that the layer leaves, and the likeliest of a few sorts of attack on the inhibitor. For each, the precursor was lowered into the layer from up to 28 starts, held with its bonds half made, and annealed. The lowest structures were climbed to saddles, or scanned along those bonds. Where the top was low, the precursor was also drawn back out by stages, to look for a higher point on its way in. DFT then converged the best path's top and its products, but didn't follow the path between them. A saddle has a negative curvature in DFT along the reacting bonds, and may have soft unstable motions besides. Where none was reached, the top is a structure that springs held, without the springs' energy, which can lie above or below the true saddle. Where the way in has a top too, the values are for the one whose free energy at 500 K is estimated to be higher, and each rate takes whichever is higher by its own method and temperature. A second learned potential also annealed some of the best structures, and its structure is used where DFT found that clearly lower. A lower pose or path, or another reaction altogether, may exist.", "warnings": "The optimiser's points go through the program's interface for dynamics, which can warn of a trajectory's energy whenever the search jumps to an unrelated structure. A real change of electronic state at a given structure shows against its single point, and is then listed as a doubt.", "states": "All of these are r²SCAN+rVV10's, unless a key names another method. An atom's number is its place in the cell, and a bonded neighbour is any atom within about 1.3 times the sum of the covalent radii, which at a saddle can be a mere contact. Energies count from the surface before the step, with any arriving gas far away. The dipole is the whole cell's, and is positive where its positive end is on top. The room above a site is the mean distance to the inhibitors' nearest heavy atom from points 1.5, 3 and 4.5 Å above it, each counted up to 6 Å. Positions are those of the precursor and the atoms that hold it, with the vacuum along +z.", "rates": "Rates are by transition-state theory, from each named method's energies on r²SCAN+rVV10's structures, with a value for each temperature. The spread is the range of the methods' logarithms. rev-vdW-DF2 and optB88-vdW are close kin, so their agreement shows little. Gases are ideal, with their translation, rigid rotation, symmetry number and spin. Vibrations from the clean face are r²SCAN+rVV10's harmonic ones for the same sort of state without the inhibitor, so they leave out any entropy that crowding takes. Estimated vibrations come from a rule of ours, which turns a gas's rigid motions into soft vibrations and is fitted to calculated ones, so their prefactors are only typical ones. On 919 calculated states, most of them outside that fit, it misses the free energy's thermal part by 12% on average (about 13-fold in a rate at 280 °C), and by far more with bulky ligands, so it's shifted to match a like calculated state where there is one. Every site is taken to cover 0.2 nm², to match the calculated one, to ignore its neighbours and to trap each molecule that strikes it while it's empty. Desorption follows from that by detailed balance. “At once” marks a constant over kT/h, about 10¹³ s⁻¹, where this theory fails and no spread is given. A reaction's rate is how fast an unreacted site is converted for good, if that were its only reaction. A product can fall back until its by-product leaves, or until a further step uses it up, which is assumed to take a second. Only the time that a site spends unreacted is counted, so a rate can exceed that step's. The rate includes the wait for a molecule, so it can't exceed the collisions, and methods that all reach that limit may still differ on the barrier. Tunnelling, other conformers and a weakly bound molecule's free gliding are left out, so the spread isn't the whole error. These are single steps on an ideal face, and not rates of growth."}, "known_errors": ["This method's transition states missed our check against measurements: r²SCAN+rVV10 put 18 of 19, mostly of small molecules on silicon and metals, lower against the gas than experiments do, and was off by 0.38 eV on average (76% of their mean size, or 3.7 decades in a rate at 250 °C), and rev-vdW-DF2 by 0.30 eV (59%). A second check judged r²SCAN+rVV10's mean errors by pass marks that we fixed beforehand. Its measurements are mostly of small molecules, and its desorptions mostly of weakly bound ones, near 200 K. The 55 free-energy barriers to desorption from metals were 22% off, mostly too high, which passes, but is no better than guessing one value for all (rev-vdW-DF2 was 30% off, mostly too low, and misses). Without Au and Ag r²SCAN+rVV10's error is 32%, which would miss. The 31 on bare oxides and graphite were 18% off, which passes (rev-vdW-DF2 was 29% off, and misses). The 20 prefactors of desorption were 1.5 decades off, mostly too high, which only just passes, but is no better than guessing one value for all. The 16 free-energy barriers to a first reaction on metals were 26% off, mostly too low, which misses (rev-vdW-DF2 was 26% off, mostly too low, and misses). The 14 free-energy barriers to a layer's decomposition on metals were 51% off, mostly too high, which misses, and is no better than guessing one value for all (rev-vdW-DF2 was 50% off, and misses). The worst was four times too high, in a perfect layer that left its fragments no free site, and 3 more layers gave no value. The 10 chances that a precursor reacts at a collision were 4.2 decades off, too high in 8, which misses, and is no better than guessing one value for all (rev-vdW-DF2 was 4.0 decades off, too high in 8, and misses). About half of those references are our estimates from the dose that saturates a face, whereas the calculation is for its best site. The 12 chances that H₂ or CH₄ reacts at a collision with a metal were 1.6 decades off, too high in 12, which passes (rev-vdW-DF2 was 1.0 decades off, too high in 10, and passes). The 43 full layers' densities were 27% off, which misses. On metals the outcome was right for 42 of 43 molecules that react on heating, and 18 of 27 that leave whole, which misses. Another 5 of its slowest cases hadn't ended. No rate was checked for a precursor of Mo, Ru or Hf, on a native oxide, or for any precursor on a layer.", "The layer is one packing in a small periodic cell, on an ideal slab, and a missing molecule repeats in every cell. A real layer has a range of gaps, and boundaries and dirt, and can spread aside to make room. A co-reactant can also change it, as by hydrolysing a silane's remaining ligands. So these numbers don't say whether a real film grows. No barrier in a layer has been checked against a measurement.", "Forty cases on layers were searched again, from another seed and with twice the effort. In r²SCAN+rVV10, 76 bound states moved by 0.06 eV on average (5% of the binding), and three were lower by 0.2 to 0.9 eV. 126 reactions' tops moved by 0.15 eV (13% of their mean distance from the gas's level): 12 were lower by 0.2 to 1.3 eV, and 14 higher by 0.2 to 1.0. So the fastest rate at 250 °C moved over a hundredfold on 17 of 75 faces. Both searches share their potentials and their rules for sites, and can miss the same path.", "Outside the rates, energies are electronic ones, extrapolated to no smearing, with no zero-point, thermal or entropy terms and no spin–orbit coupling. They hold for this slab and coverage, and the slab's size wasn't varied for this case.", "These are calculated steps on ideal slabs, and no forecast of whether or where a film grows, even where the methods agree. A rule that we built on such steps called 22 of 50 published cases of selective deposition rightly (44%), where always saying “no selectivity” gets 25."], "on_the_full_layer": {"the_layer_alone": {"room_above_the_roomiest_site_Å": 3.4, "work_function_eV": 2.37, "dipole_e_Å": 0.15}, "binding": {"value": {"quantity": "adsorption energy of the whole precursor, which is negative where it binds", "eV": {"r²SCAN+rVV10": -4.08, "optB88-vdW": -3.66, "rev-vdW-DF2": -3.39}, "agreement": "The slab's 3 methods with dispersion agree on the sign, and span 0.69 eV, or 17% of r²SCAN+rVV10's value."}, "held_by": "bonding of its O to the face's Ti, bonding of its Mo to the face's N and bonding of its Cl to the face's Ti", "shortest_distances_Å": {"its Mo to the face's N": 2.18, "its O to the face's Ti": 1.88}, "height_of_its_Mo_above_the_undisturbed_layer's_highest_heavy_atom_Å": -0.9, "bader_charge_of_the_bound_molecule_e": -1.57}, "reactions": [{"sort": "scission of its Mo–Cl bond", "equation": "MoO₂Cl₂ → MoO₂Cl* + Cl*"}], "not_searched": ["No further reaction was searched, since in the learned potential the precursor reacts freely with the face itself."], "note_on_the_rates": "The bound precursor hardly leaves at these temperatures, so its metal is taken up however slowly it then reacts.", "rates": {"celsius": [250, 400, 550], "gas_pressure_Pa": 10, "log10_collisions_with_a_site_per_second": [4.2, 4.2, 4.1], "the_whole_molecule": {"vibrations": "estimated", "entropy_of_adsorption_J_per_mol_K_at_400_C_and_1_bar": -214, "desorption": {"log10_prefactor_per_second_at_400_C": 19.1, "arrhenius_activation_energy_eV_at_400_C": {"r²SCAN+rVV10": 4.01, "rev-vdW-DF2": 3.32, "optB88-vdW": 3.59}, "log10_rate_constant_per_second": {"r²SCAN+rVV10": [-19.6, -10.9, -5.5], "rev-vdW-DF2": [-12.9, -5.8, -1.2], "optB88-vdW": [-15.5, -7.8, -2.9], "spread": [6.7, 5.1, 4.3]}}, "log10_share_of_sites_taken_if_it_did_not_react": {"r²SCAN+rVV10": [0.0, 0.0, 0.0], "rev-vdW-DF2": [0.0, 0.0, 0.0], "optB88-vdW": [0.0, 0.0, 0.0], "spread": [0.0, 0.0, 0.0]}}, "reactions": [{"equation": "MoO₂Cl₂ → MoO₂Cl* + Cl*"}]}}, "on_the_layer_with_one_molecule_missing": {"doubts": ["Some of these results are doubtful; see the notes after them."], "the_layer_alone": {"room_above_the_roomiest_site_Å": 6.0, "work_function_eV": 2.56, "dipole_e_Å": -0.02}, "binding": {"doubts": ["Some of these results are doubtful; see the notes after them."], "value": {"quantity": "adsorption energy of the whole precursor, which is negative where it binds", "eV": {"r²SCAN+rVV10": -5.17, "optB88-vdW": -4.66, "rev-vdW-DF2": -4.42}, "agreement": "The slab's 3 methods with dispersion agree on the sign, and span 0.75 eV, or 15% of r²SCAN+rVV10's value."}, "held_by": "bonding of its O to the face's Ti, bonding of its Mo to the face's N and bonding of its Cl to the face's Ti", "shortest_distances_Å": {"its Mo to the face's N": 2.04, "its O to the face's Ti": 1.91}, "height_of_its_Mo_above_the_undisturbed_layer's_highest_heavy_atom_Å": -1.0, "bader_charge_of_the_bound_molecule_e": -1.73, "notes": ["optB88-vdW's values are less sure, since the program warned of the bound precursor and the layer alone (density in vacuum).", "rev-vdW-DF2's values are less sure, since the program warned of the bound precursor and the layer alone (density in vacuum)."], "notes_on_the_results": {"doubts": ["The program warned of the electronic state or energy of the bound precursor (density in vacuum)."]}}, "reactions": [{"sort": "scission of its Mo–Cl bond", "equation": "MoO₂Cl₂ → MoO₂Cl* + Cl*", "outcome": "DFT converged a saddle, which in the learned potential leads from the whole precursor to the products. On the way in between the inhibitors, the potential found no hump that lay above both its own top of the reaction and a level 1.1 eV under the gas.", "doubts": ["Some of these results are doubtful; see the notes after them."], "values": [{"quantity": "energy of the saddle, from the layer and the gas apart", "eV": {"r²SCAN+rVV10": -4.31, "optB88-vdW": -3.86, "rev-vdW-DF2": -3.59}, "agreement": "The slab's 3 methods with dispersion agree on the sign, and span 0.72 eV, or 17% of r²SCAN+rVV10's value."}, {"quantity": "barrier, from the bound precursor to the saddle", "eV": {"r²SCAN+rVV10": 0.85, "optB88-vdW": 0.8, "rev-vdW-DF2": 0.83}, "agreement": "The slab's 3 methods with dispersion span 0.05 eV, or 6% of r²SCAN+rVV10's value."}, {"quantity": "that top less the same reaction's on the clean face, each from its own reactants apart, in its own cell and at its own best site, which needn't be the same one", "eV": {"r²SCAN+rVV10": -0.36, "optB88-vdW": -0.38, "rev-vdW-DF2": -0.34}, "agreement": "The slab's 3 methods with dispersion agree on the sign, and span 0.04 eV, or 11% of r²SCAN+rVV10's value."}, {"quantity": "reaction energy with all the products on the surface, from the layer and the gas apart", "eV": {"r²SCAN+rVV10": -4.57, "optB88-vdW": -4.1, "rev-vdW-DF2": -3.82}, "agreement": "The slab's 3 methods with dispersion agree on the sign, and span 0.75 eV, or 16% of r²SCAN+rVV10's value."}], "notes": ["optB88-vdW's values are less sure, since the program warned of the reaction's top, the products on the surface and the layer alone (density in vacuum).", "rev-vdW-DF2's values are less sure, since the program warned of the reaction's top, the products on the surface and the layer alone (density in vacuum)."], "states": [{"state": "the reaction's top", "energy_eV": -4.31, "lengths_Å": {"Mo188–Cl191": 3.91, "Cl191–Ti128": 2.66}, "height_of_its_Mo_above_the_undisturbed_layer's_highest_heavy_atom_Å": -1.0, "bonded_neighbours_Å": {"Ti128": "N108 2.10, N146 2.11, N147 2.12, N159 2.14, N158 2.15, Cl191 2.66", "Mo188": "O190 1.81, O189 1.87, N156 2.07, Cl192 2.43", "Cl191": "Ti128 2.66, Ti123 2.79"}, "bader_charges_e": {"Ti128": 1.9, "Mo188": 1.69, "Cl191": -0.74}, "work_function_eV": 3.39, "dipole_e_Å": -0.86}, {"state": "the products on the surface", "energy_eV": -4.57, "lengths_Å": {"Mo188–Cl191": 5.16, "Cl191–Ti128": 2.35}, "height_of_its_Mo_above_the_undisturbed_layer's_highest_heavy_atom_Å": -1.0, "bonded_neighbours_Å": {"Ti128": "N146 2.10, N147 2.10, N159 2.13, N158 2.16, N108 2.20, Cl191 2.35", "Mo188": "O190 1.80, O189 1.87, N156 2.08, Cl192 2.42", "Cl191": "Ti128 2.35"}, "bader_charges_e": {"Ti128": 1.96, "Mo188": 1.66, "Cl191": -0.7}, "work_function_eV": 3.42, "dipole_e_Å": -0.9}], "positions_Å": {"the reaction's top": "N108 0.00 6.69 10.27; Ti121 0.01 13.39 12.51; Ti123 -1.36 9.20 12.31; Ti124 1.32 10.69 12.51; Ti128 -0.01 6.69 12.37; Ti132 -2.71 12.02 12.38; N146 -0.68 4.68 12.39; N147 2.00 6.03 12.40; N156 -0.70 11.28 12.38; N158 -2.07 7.30 12.26; N159 0.70 8.70 12.23; Mo188 -0.30 11.77 14.35; O189 1.27 10.76 14.42; O190 0.20 13.49 14.50; Cl191 -0.64 7.89 14.66; Cl192 -2.65 11.80 14.97"}, "notes_on_the_results": {"doubts": ["The program warned of the electronic state or energy of the reaction's top (density in vacuum).", "The program warned of the electronic state or energy of the products on the surface (density in vacuum)."]}}], "not_searched": ["No further reaction was searched, since in the learned potential the precursor reacts freely with the face itself."], "note_on_the_rates": "The bound precursor hardly leaves at these temperatures, so its metal is taken up however slowly it then reacts.", "rates": {"celsius": [250, 400, 550], "gas_pressure_Pa": 10, "log10_collisions_with_a_site_per_second": [4.2, 4.2, 4.1], "the_whole_molecule": {"vibrations": "estimated", "entropy_of_adsorption_J_per_mol_K_at_400_C_and_1_bar": -214, "desorption": {"log10_prefactor_per_second_at_400_C": 19.1, "arrhenius_activation_energy_eV_at_400_C": {"r²SCAN+rVV10": 5.09, "rev-vdW-DF2": 4.34, "optB88-vdW": 4.59}, "log10_rate_constant_per_second": {"r²SCAN+rVV10": [-30.0, -19.0, -12.1], "rev-vdW-DF2": [-22.8, -13.4, -7.5], "optB88-vdW": [-25.1, -15.3, -9.0], "spread": [7.2, 5.6, 4.6]}}, "log10_share_of_sites_taken_if_it_did_not_react": {"r²SCAN+rVV10": [0.0, 0.0, 0.0], "rev-vdW-DF2": [0.0, 0.0, 0.0], "optB88-vdW": [0.0, 0.0, 0.0], "spread": [0.0, 0.0, 0.0]}}, "reactions": [{"equation": "MoO₂Cl₂ → MoO₂Cl* + Cl*", "note": "By r²SCAN+rVV10 at 250 °C its product mostly falls back, so its rate rests on the assumed further step, and would be higher if that is quicker.", "vibrations": "from the clean face and estimated", "over_its_transition_state_from_the_bound_molecule": {"log10_prefactor_per_second_at_400_C": 13.2, "arrhenius_activation_energy_eV_at_400_C": {"r²SCAN+rVV10": 0.91, "rev-vdW-DF2": 0.89, "optB88-vdW": 0.86}, "log10_rate_constant_per_second": {"r²SCAN+rVV10": [4.4, 6.4, 7.6], "rev-vdW-DF2": [4.7, 6.6, 7.8], "optB88-vdW": [4.9, 6.8, 8.0], "spread": [0.5, 0.4, 0.4]}}, "log10_reverse_rate_constant_per_second": {"r²SCAN+rVV10": [9.7, 10.2, 10.6], "rev-vdW-DF2": [9.9, 10.4, 10.8], "optB88-vdW": [9.9, 10.4, 10.7], "spread": [0.2, 0.2, 0.2]}, "log10_rate_of_first_reaching_its_product_per_site_per_second": {"r²SCAN+rVV10": [4.0, 4.2, 4.1], "rev-vdW-DF2": [4.1, 4.2, 4.1], "optB88-vdW": [4.1, 4.2, 4.1], "spread": [0.1, 0.0, 0.0]}, "log10_rate_per_site_per_second": {"r²SCAN+rVV10": [-5.2, -3.8, -2.9], "rev-vdW-DF2": [-5.3, -3.9, -3.0], "optB88-vdW": [-4.9, -3.6, -2.7], "spread": [0.4, 0.3, 0.3]}}]}, "notes_on_the_results": {"doubts": ["The program warned of the electronic state or energy of the layer alone (density in vacuum)."]}}, "run_times": ["annealing of the layer with the learned potential PET-MAD and D3(BJ), 2 runs (187 to 214 atoms): 506 to 671 s each on 16 vCPUs (AMD EPYC).", "search for the precursor's poses on the layer with the learned potential PET-MAD and D3(BJ), 2 runs (192 to 219 atoms): 658 to 1,282 s each on 16 vCPUs (AMD EPYC).", "search for the precursor's reaction in the layer with the learned potential PET-MAD and D3(BJ), 2 runs (192 to 219 atoms): 4,038 to 5,127 s each on 16 vCPUs (AMD EPYC).", "r²SCAN+rVV10 relaxation of a molecule in the DFT code, with the learned potential PET-MAD choosing the steps (5 atoms): 22 s on 8 vCPUs (AMD EPYC).", "r²SCAN+rVV10 single point of a molecule in the DFT code, with a search for lower electronic states (5 atoms): 33 s on 8 vCPUs (AMD EPYC).", "r²SCAN+rVV10 relaxation, with the learned potential PET-MAD choosing the steps, 7 runs (187 to 219 atoms): 135 to 599 s each on 16 vCPUs (AMD EPYC, Intel Xeon).", "anneals by molecular dynamics, and relaxations with a learned potential, and not DFT, 4 runs (192 to 219 atoms): 80 to 133 s each on one shared H100.", "r²SCAN+rVV10 single point, with a search for lower electronic states, 8 runs (187 to 219 atoms): 1,082 to 1,938 s each on 16 vCPUs (AMD EPYC, Intel Xeon).", "r²SCAN+rVV10 search for a saddle in the DFT code, with the learned potential PET-MAD choosing the steps, 3 runs (192 to 219 atoms): 633 to 2,179 s each on 16 vCPUs (AMD EPYC).", "rev-vdW-DF2 single point, with a search for lower electronic states, 8 runs (187 to 219 atoms): 429 to 797 s each on 16 vCPUs (AMD EPYC, Intel Xeon).", "optB88-vdW single point, with a search for lower electronic states, 8 runs (187 to 219 atoms): 486 to 1,236 s each on 16 vCPUs (AMD EPYC, Intel Xeon).", "rev-vdW-DF2 single point of a molecule in the DFT code, with a search for lower electronic states (5 atoms): 16 s on 8 vCPUs (AMD EPYC).", "optB88-vdW single point of a molecule in the DFT code, with a search for lower electronic states (5 atoms): 15 s on 8 vCPUs (AMD EPYC)."]}